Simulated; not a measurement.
{"formula": "Na2FeCl2F4", "space_group": "C2/m", "property": "refractive index and optical absorption", "method": {"name": "r²SCAN+U by independent particles, moved to HSE06's gap, without excitons, local fields, phonons or spin–orbit coupling", "program": "dft", "known_error": "We have no test on magnets, and in our tests on 54 other crystals with direct gaps over 1.2 eV, it missed the refractive index measured below the gap by 3% on average."}, "notes": ["In a magnet one shift for all transitions is crude, and those within an ion's own shell, which colour many such crystals, are missing.", "The onsets share the error of HSE06's gap. In our tests on 44 magnetic insulators of 3d metals, HSE06 missed the measured gap, mostly an edge of absorption, by 0.7 eV on average, and was usually too wide.", "The remaining notes are on the crystal's structure and ground state.", "In our tests on five chlorides and bromides, the gap in r²SCAN with a U was up to 1.5 eV too narrow. We have tested no fluoride, whose gap may be several eV too narrow.", "r²SCAN+U can choose the wrong magnetic order, or give one to a crystal that really has none."], "caution": "Some of these results are doubtful; see the notes after them.", "structure": {"cell": {"a": 6.109, "b": 9.441, "c": 5.289, "beta": 107.73}, "sites": [["Na", "4g", 0, 0.2845, 0], ["Fe", "2c", 0, 0, 0.5], ["Cl", "4i", 0.3217, 0, 0.2938], ["F", "8j", 0.1484, 0.1425, 0.7481]], "relaxed_in": "r²SCAN+U (U = 2.5 eV on Fe)", "starting_structure": "a calculated one, made by putting other elements into a structure from the Materials Project or the Crystallography Open Database and relaxing it with the learned potential PET-OMat"}, "values": {"refractive_index_at_long_wavelengths": 1.69, "electronic_permittivity": 2.85, "refractive_index_at_589_nm": 1.77, "refractive_index_at_589_nm_by_polarisation": {"along b": 1.57, "at 33° from c": 1.67, "at 51° from a": 2.04}, "birefringence_at_long_wavelengths": 0.339, "birefringence_at_589_nm": 0.476, "abbe_number": null, "onset_of_direct_absorption_at_1_per_μm_eV": 2.42, "onset_above_band_gap_eV": 0.01, "onset_of_direct_absorption_at_10_per_μm_eV": 3.88, "direct_absorption_at_589_nm_per_μm": 0, "efficiency_of_an_ideal_solar_cell_0.5_μm_thick_by_direct_absorption_percent": 7.9}, "ground_state": {"method": "r²SCAN+U", "program": "dft", "energy_above_hull_meV_per_atom": 123, "magnetic_order": "antiferromagnetic"}, "notes_on_the_results": {"notes": ["Every transition is moved up by 1.01 eV, which makes the least direct gap 2.42 eV, as in HSE06. That is also its band gap, to within 0.02 eV.", "The transition across r²SCAN+U's least direct gap is weak: its Kane energy 2|p|²/m is 0.02 eV, as a mean over polarisations. No transition at that point up to 3.0 eV higher has a mean Kane energy of 1 eV.", "Some polarisation reaches 1 per μm at 2.42 eV, but from 2.66 to 2.95 eV none does, and only at 4.11 eV do they all. The first polarisation lies at 41° from a and the last at 32° from c, 81° apart. In between, the strongest absorption falls back to 0.00 per μm, at 2.74 eV.", "Up to 9 eV, the mean ε₂, smoothed by 0.1 eV, has 5 peaks, of which the lowest in energy and the most prominent are 0.32 at 2.5 eV, 4.1 at 4.1 eV, 2.6 at 5.1 eV and 1.8 at 8.7 eV.", "The mean index rises by 0.0583 from 656 to 486 nm, for an Abbe number of 13.3, which doesn't count, since the crystal absorbs at or near those wavelengths.", "Sunlight (AM1.5G) offers 7.3 mA/cm² above the band gap of 2.41 eV, of which a film 500 nm thick on a mirror, with no reflection at its front, absorbs 4.1. With only the radiative loss of a perfect absorber with that gap, a film's efficiency would be 7.9%.", "A weaker band lies below the main absorption, and the onset at 1 per μm may be either's."]}, "run_times": {"this_property": ["HSE06 single point with band energies (18 atoms, 30 k-points, bands at 4 k-points, spin-polarised): 56 s on 16 vCPUs (Intel Xeon).", "r²SCAN+U single point with independent-particle optics (18 atoms, 135 k-points, 146 bands, k·p interpolation between the k-points, spin-polarised): 90 s on 16 vCPUs (AMD EPYC).", "r²SCAN+U single point with independent-particle optics (18 atoms, 135 k-points, 1 k-point for the optics, 35 empty bands, spin-polarised): 24 s on 16 vCPUs (AMD EPYC).", "Together these used 45 vCPU-minutes."]}}